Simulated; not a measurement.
{"formula": "TaNbC2", "space_group": "R3m", "property": "orbital make-up of the electronic states", "method": {"name": "r²SCAN, with Löwdin's projections of the states", "program": "our DFT code", "known_error": "In our tests on 61 crystals, our DFT code and VASP agreed within 0.05 eV on a centre and 1 point on a share nine times in ten, but another choice of orbitals often changes a share by 10 to 60% of itself, and typically moves a centre by 0.1 eV, or by 0.3 for an early metal's d and 0.7 for a metal's p."}, "notes": ["Our DFT code projects the states on free atoms' orbitals, made orthogonal by Löwdin's method, and our own script averages over energy, so counts and shares are approximate.", "A shell's centre is the mean energy of the middle 80% of its filled states, over all its element's atoms, and its marks are the means around their 10% and 90% points. Its count includes its share of the bonds, so a formally empty shell has one too.", "Energies are from the Fermi level, and states are counted down to −17 eV. A shell may have gaps between its marks, so its centre is a mean and needn't be a level. Weight in a distant band can pull a mark far out, and the centre too.", "Densities of states are of both spins, and are converged to about 5%, except beside narrow peaks and in dips. Those at the Fermi level are averaged over about 0.1 eV, so beside a steep edge they take in its tail.", "The rest of the states lies in shells that aren't named, such as most elements' outer s, or in no orbital, as between the atoms. Most metals' empty p shells aren't projected on, so their neighbours' counts and shares take in part of that weight.", "These states are calculated without spin–orbit coupling, which would split Ta 5d."], "structure": {"cell": {"a": 3.118, "c": 16.231}, "sites": [["Ta", "3a", 0, 0, 0], ["Nb", "3a", 0, 0, 0.1777], ["C", "3a", 0, 0, 0.4193], ["C", "3a", 0, 0, 0.5919]], "relaxed_in": "r²SCAN", "starting_structure": "a calculated one from the Alexandria database"}, "values": {"filled_shells": {"Ta 5d": {"electrons_per_atom": 3.6, "centre_eV": null, "lower_mark_eV": null, "upper_mark_eV": -1.7}, "Nb 4d": {"electrons_per_atom": 4.0, "centre_eV": -3.61, "lower_mark_eV": null, "upper_mark_eV": -0.9}, "C 2p": {"electrons_per_atom": 3.3, "centre_eV": -4.04, "lower_mark_eV": -6.3, "upper_mark_eV": -1.8}}, "states_at_the_fermi_level_per_eV_per_atom": 0.065, "mean_states_per_eV_per_atom_in_ranges_from_the_fermi_level": {"−1.5 to 0 eV": 0.31, "−0.3 to 0 eV": 0.089, "0 to 0.3 eV": 0.093, "0 to 1.5 eV": 0.29}, "shares_at_the_fermi_level_percent": {"Nb 4d": 45, "Ta 5d": 36, "C 2p": 16, "the rest": 3}, "states_at_the_fermi_level_per_eV_per_atom_of_its_element": {"Ta 5d": 0.095, "Nb 4d": 0.12, "C 2p": 0.021}}, "ground_state": {"method": "r²SCAN", "program": "our DFT code", "energy_above_hull_meV_per_atom": 72, "magnetic_order": "none"}, "notes_on_the_results": {"notes": ["Part of Ta 5d lies far down, among the s bands, which pull its lower mark down to −10.8 eV, and can pull its centre too, which comes out at −4.75 eV, so neither is given as a value.", "Part of Nb 4d lies far down, among the s bands, which pull its lower mark down to −9.2 eV, so that isn't given as a value.", "Within 1.5 eV of the Fermi level the density of states, per eV and atom and averaged over about 0.1 eV, is highest (0.54) at −1.25 eV. It stays above half of that from −1.53 to −0.68 eV, which reaches beyond those 1.5 eV. Within 1.5 eV of the Fermi level it is lowest (0.060) at −0.05 eV.", "The remaining notes are on the crystal's structure and ground state.", "The crystal lies 72 meV per atom above another structure of this formula, one from our own calculations in space group P6_3/mmc."]}, "run_times": {"this_property": ["Our DFT code, r²SCAN single point with density of states (4 atoms, 13×13×13 k-mesh, 25×25×25 k-mesh for the density of states): 21 s on 16 vCPUs (AMD EPYC)."]}}